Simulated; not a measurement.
{"formula": "LaRhBi2", "space_group": "P4/nmm", "property": "band gap", "method": {"name": "HSE06, without phonons or spin–orbit coupling", "program": "dft", "known_error": "In our tests HSE06 closed several narrow gaps, of up to 0.3 eV, and an optical one of 0.75 eV. A zero can also be false where the real crystal has a lower symmetry."}, "notes": ["The run keeps the crystal's symmetry, so it could miss a gap that needs orbitals or charges to order.", "An atomic sphere holds only a third to three quarters of a 4d or 5d ion's spin.", "The remaining notes are on the crystal's structure and ground state.", "The magnetic orders were compared without spin–orbit coupling, which is strong on Rh, and can change which is lowest."], "caution": "The crystal's structure or ground state is in some doubt; see the notes after the results.", "structure": {"origin_choice": 2, "cell": {"a": 4.6, "c": 10.019}, "sites": [["La", "2c", 0.25, 0.25, 0.2356], ["Rh", "2a", 0.75, 0.25, 0], ["Bi", "2b", 0.75, 0.25, 0.5], ["Bi", "2c", 0.25, 0.25, 0.8499]], "relaxed_in": "r²SCAN+rVV10", "starting_structure": "a calculated one from the Alexandria database"}, "values": {"band_gap_eV": 0.0, "sizes_of_the_largest_moments_within_atomic_spheres_μB": {"Rh": 0.62}}, "ground_state": {"method": "r²SCAN+rVV10", "program": "dft", "energy_above_hull_meV_per_atom": 21, "band_gap_eV": 0.0, "band_gap_with_spin_orbit_eV": 0.0, "magnetic_order": "ferromagnetic", "kind_of_order_is_decided_in_this_method": false}, "notes_on_the_results": {"notes": ["Neither spin has a gap at the Fermi level in HSE06.", "The remaining notes are on the crystal's structure and ground state.", "The magnetic order is undecided, since the lowest states are too close to rank with confidence. DFT often gives a metal weak moments that the real one lacks, so this one's may not be real."]}, "run_times": {"this_property": ["HSE06 single point with band energies (8 atoms, 64 k-points, bands at 7 k-points, spin-polarised): 5.9 min on 16 vCPUs (AMD EPYC).", "HSE06 single point (8 atoms, 64 k-points, spin-polarised): 62 s on 16 vCPUs (AMD EPYC).", "Together these used 1.9 vCPU-hours."]}}